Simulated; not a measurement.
{"formula": "CsTl3U2Te6", "space_group": "C2/m", "property": "electric field gradients and quadrupole couplings", "method": {"name": "r²SCAN+rVV10", "program": "dft", "known_error": "In our tests on 74 crystals, none a known magnet or with a U, 83 quadrupole couplings lay typically 10% from the measured ones, but small ones can be far off, and in four salts with nearly degenerate d orbitals Fe's Mössbauer splittings were mostly 1.6 to 3 times too large."}, "notes": ["The gradients are for atoms at rest. Vzz is the tensor's principal value of largest size. A coupling is the size of eQVzz/h, for the isotope's tabulated quadrupole moment Q (Stone, IAEA, INDC(NDS)-0833, 2021). A site's number counts its element's sites in the structure's order.", "Spin–orbit coupling is left out, which can move the gradients at and beside Tl, U and Te. In our tests it moved some heavy elements' by next to nothing, and Bi's in Bi₂Se₃ by over half.", "We haven't compared a gradient at Tl1 and Tl2 with measurement, so the known error doesn't cover it.", "The gradients are those of the magnetic state, whose order, uneven filling of the orbitals or slight distortion can give a site a gradient or an asymmetry that the structure's symmetry forbids. Where it makes a site's atoms differ, the largest is given. An NQR line leaves out the hyperfine field of that order, which would split it.", "The remaining notes are on the crystal's structure and ground state.", "A partly filled 5f shell has several states in r²SCAN, and a calculation can end in one that is up to 0.1 eV per atom above the lowest, with another gap and another ranking of the magnetic orders.", "The ground state's moments on uranium are the spins alone, without the orbital moments that spin–orbit coupling brings. The real moments on uranium, and their order, may be quite different, or they may vanish.", "With spin–orbit coupling a gap in r²SCAN+rVV10 is usually too narrow, so it needn't be nearer the real one than the gap without.", "r²SCAN+rVV10 can choose the wrong magnetic order, or give one to a crystal that really has none."], "caution": "Some of these results are doubtful; see the notes after them.", "structure": {"cell": {"a": 20.718, "b": 4.582, "c": 9.766, "beta": 99.81}, "sites": [["Cs", "2a", 0, 0, 0], ["Tl", "2c", 0, 0, 0.5], ["Tl", "4i", 0.3427, 0, 0.1611], ["U", "4i", 0.3228, 0, 0.6595], ["Te", "4i", 0.1718, 0, 0.568], ["Te", "4i", 0.1863, 0, 0.1296], ["Te", "4i", 0.4641, 0, 0.7103]], "relaxed_in": "r²SCAN+rVV10", "starting_structure": "a calculated one from the Alexandria database"}, "values": {"sites": {"Cs": {"Vzz_1e21_V_per_m2": -9.03, "asymmetry": 0.71, "Vzz_axis": "at 41° to its shortest bond (to Te)", "isotope": "133Cs", "quadrupole_coupling_size_MHz": 0.749, "highest_NQR_line_MHz": 0.152}, "Tl1": {"Vzz_1e21_V_per_m2": 23.4, "asymmetry": 0.03}, "Tl2": {"Vzz_1e21_V_per_m2": -17.4, "asymmetry": 0.19}, "U": {"Vzz_1e21_V_per_m2": null}, "Te1": {"Vzz_1e21_V_per_m2": 3.84, "asymmetry": 0.46}, "Te2": {"Vzz_1e21_V_per_m2": 4.92, "asymmetry": 0.9}, "Te3": {"Vzz_1e21_V_per_m2": -8.57, "asymmetry": 0.75}}}, "ground_state": {"method": "r²SCAN+rVV10", "program": "dft", "energy_above_hull_meV_per_atom": 57, "magnetic_order": "antiferromagnetic"}, "notes_on_the_results": {"notes": ["In 10²¹ V/m², Vzz comes out as −6.87 (asymmetry 0.20) at U. That isn't given as a value, since the f shell may be partly filled, and this calculation can't be relied on for which of its orbitals are filled.", "Where the asymmetry is near 1, Vzz's sign and axis say little.", "The remaining notes are on the crystal's structure and ground state.", "In r²SCAN+rVV10, a gap as narrow as this crystal's is often half the real one, or less."]}, "run_times": {"this_property": ["r²SCAN+rVV10 single point with electric field gradients (12 atoms, 96 k-points, spin-polarised): 4.6 min on 16 vCPUs (AMD EPYC)."]}}